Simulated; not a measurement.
{"formula": "DyRu2Si2", "space_group": "I4/mmm", "property": "dilute substitutional solute", "of": {"solute": "Zr"}, "method": {"name": "r²SCAN supercell, relaxed in a fixed cell and corrected for its strain", "program": "our DFT code", "known_error": "In pure non-magnetic metals, plain r²SCAN missed 22 measured heats of solution by 0.13 eV on average and up to 0.5, 32 changes of volume by 0.6 Å³ and up to 3.8, with transition metals' the worst, and 18 bindings with a vacancy by 0.07 eV and up to 0.2, and all three heats at saturation were 0.3 to 0.7 eV too high; no compound was checked."}, "notes": ["One atom of Zr took the place of one of Dy or Ru or Si in a supercell of 50 atoms that repeats every 9.3 Å, and the atoms were relaxed in the fixed cell. Each of three unlike sites was calculated.", "No site between the atoms was calculated. Each cell was relaxed again after the Zr had been pushed 0.3 Å off its place, so that no symmetry could hold it. That gained no more than 0.02 eV. A lower form may still have been missed. Zero-point motion and the entropy of vibrations are left out. The 4f electrons of Dy are held in the core, so their moments are left out, and their number can't change.", "The remaining notes are on the crystal's structure and ground state.", "Dy is calculated as trivalent, with its 4f electrons held in the core, so their moment and levels are left out. Its PAW file is pslibrary's, regenerated with an added f projector that was set by agreement with VASP."], "structure": {"cell": {"a": 4.162, "c": 9.508}, "sites": [["Dy", "2a", 0, 0, 0], ["Ru", "4d", 0, 0.5, 0.25], ["Si", "4e", 0, 0, 0.3675]], "relaxed_in": "r²SCAN", "starting_structure": "a measured one from the Crystallography Open Database"}, "values": {"replaces": "Dy", "heat_of_solution_from_its_element_eV": -1.46, "chemical_potential_of_the_replaced_atom_for_that_heat_from_its_element_eV": -2.26, "heat_of_solution_at_saturation_eV": 0.18, "change_of_volume_Å3_per_solute_atom": -5.0}, "ground_state": {"method": "r²SCAN", "program": "our DFT code", "energy_above_hull_meV_per_atom": 0, "magnetic_order_without_4f_moments": "none"}, "notes_on_the_results": {"notes": ["Its heat of solution on Dy is −1.46 eV, counted from ω-Zr (space group P6/mmm, lower in r²SCAN than its usual form), so dissolving it gives off heat. That is for the growth of the host that favours the solute most, with a chemical potential, counted from the element at 0 K, of −2.26 eV for Dy, in equilibrium with solid RuSi from the Materials Project. The heat would be 0.80 eV on Ru and 0.85 eV on Si, in the growth that favours each. So those differences needn't be site preferences. The Zr prefers the site of Dy to that of Si by 2.91 eV where the host is grown poorest in Dy, the site of Dy to that of Ru by 1.28 eV where it is poorest in Ru, and the site of Dy to that of Si by 0.57 eV where it is poorest in Si. At saturation the heat on Dy is 0.18 eV, with chemical potentials, counted from the elements at 0 K, of −1.65 eV for Zr and −2.26 eV for Dy, in equilibrium with solid RuSi from the Materials Project and solid ZrRuSi from the Materials Project. The higher the heat at saturation, the less dissolves.", "With the Zr on Dy, relaxing moves the nearest atoms: 8 Ru by 0.03 Å inwards; 10 Si by 0.01 Å inwards. The Zr stays on the site, and as nearest neighbours has 8 Ru at 3.13 Å and 10 Si at 3.19 to 3.50 Å. By the cell's stress and the host's bulk modulus, each atom of Zr would shrink the crystal by 5.0 Å³, or 30% of a mean atom's volume. For the fixed cell's strain, 0.01 eV has been taken off its energy there. The Zr has next to no moment.", "On Ru the Zr would change the volume by +9.4 Å³, and has 4 Si at 2.59 Å and 4 Ru at 2.89 Å. On Si it would change the volume by +10.7 Å³, and has 4 Ru at 2.52 Å and 1 Si at 2.63 Å."]}, "run_times": {"this_property": ["Choice of a supercell: 2 s on 16 vCPUs (Intel Xeon).", "Our DFT code, r²SCAN single point, 9 runs: from 16 s (5 atoms, 2,450 k-points) to 6.3 min (50 atoms, 245 k-points) on 16 vCPUs, summing to 17 min.", "Our DFT code, r²SCAN relaxation in a fixed cell, 9 runs (50 atoms, 3×3×3 k-mesh): from 19 s to 91 s (both of those: 4 steps) on 16 vCPUs, summing to 7.1 min.", "Together these used 6.5 vCPU-hours.", "Its runs, timed or not, include those on the perfect crystal, but not any shared ones behind its elements' energies and its competing phases."]}}